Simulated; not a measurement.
{"formula": "Sc2PdAg", "space_group": "P4/mmm", "property": "Bader charges", "method": {"name": "r²SCAN, with Bader's analysis of the density", "program": "our DFT code", "known_error": "In our tests on over 100 crystals, our DFT code's and VASP's mean charges of an element differed by 0.01 e in the median, and by about 0.3 e at most, in perchlorates, where our DFT code's match a calculation with all the electrons."}, "notes": ["A Bader charge is not an oxidation state: in a salt it's usually smaller, and in an alloy it also counts how the atoms share the space.", "Our own script averages the atoms' charges, and gives any maximum of the density on a bond between two like atoms of a non-metal or metalloid to those atoms.", "Electrons between the atoms, as in an electride, count as an atom's unless the density has a maximum there."], "caution": "The crystal's structure or ground state is in some doubt; see the notes after the results.", "structure": {"cell": {"a": 3.34, "c": 6.771}, "sites": [["Sc", "2g", 0, 0, 0.2378], ["Pd", "1c", 0.5, 0.5, 0], ["Ag", "1d", 0.5, 0.5, 0.5]], "relaxed_in": "r²SCAN", "starting_structure": "a calculated one, made by putting other elements into a structure from the Materials Project or the Crystallography Open Database and relaxing it with the learned potential PET-OMat"}, "values": {"mean_charges_e": {"Sc": 1.57, "Pd": -1.74, "Ag": -1.41}, "mean_basin_volumes_Å3": {"Sc": 11.5, "Pd": 26.1, "Ag": 26.5}}, "ground_state": {"method": "r²SCAN", "program": "our DFT code", "energy_above_hull_meV_per_atom": 3, "magnetic_order": "none"}, "notes_on_the_results": {"notes": ["The remaining notes are on the crystal's structure and ground state.", "Learned potentials relaxed some other structures of this formula and put them higher, and DFT didn't calculate them, so one may still be lower."]}, "run_times": {"this_property": ["Our DFT code, r²SCAN single point with Bader charges (4 atoms, 2,744 k-points): 17 s on 4 vCPUs (AMD EPYC)."]}}